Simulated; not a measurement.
{"formula": "Sc3Zr3MnAs2", "space_group": "P-62m", "property": "plasma frequency and Fermi velocity", "method": {"name": "r²SCAN", "program": "The DFT code and BoltzTraP2 26.3.1", "known_error": "In our tests on 28 metals, its plasma frequencies missed the measured ones by 13% in the median and were mostly too high, most of all in the magnets Fe and FeSn, at 1.7 and 2.6 times the measured."}, "notes": ["BoltzTraP2 interpolated the bands from 700 irreducible k-points. The sums over the Fermi surface are at 300 K, without spin–orbit coupling, averaged over magnetic domains. The plasma frequency is Drude's, unscreened. All electrons are taken to have one mean free path λ, which isn't calculated. Correlations that make electrons heavier are left out.", "These are the figures of the magnetic order that is given, and can change much with that order.", "The remaining notes are on the crystal's structure and ground state.", "r²SCAN can give a metal moments that are too large, or that the real one lacks, and can choose the wrong order."], "caution": "The crystal's structure or ground state is in some doubt; see the notes after the results.", "values": {"plasma_frequency_eV": 1.62, "rms_fermi_velocity_1e5_m_per_s": 1.6, "resistivity_times_mean_free_path_1e-16_ohm_m2": 32.8, "lowest_plasma_frequency_eV": 1.3, "highest_plasma_frequency_eV": 2.12, "resistivity_times_mean_free_path_along_best_axis_1e-16_ohm_m2": 20.8, "resistivity_times_mean_free_path_along_worst_axis_1e-16_ohm_m2": 46.0}, "structure": {"cell": {"a": 7.382, "c": 3.889}, "sites": [["Sc", "3f", 0.4102, 0, 0], ["Zr", "3g", 0.7561, 0, 0.5], ["Mn", "1a", 0, 0, 0], ["As", "2d", "1/3", "2/3", 0.5]], "relaxed_in": "r²SCAN", "starting_structure": "a calculated one from the Open Quantum Materials Database"}, "ground_state": {"method": "r²SCAN", "program": "dft", "energy_above_hull_meV_per_atom": 76, "magnetic_order": "antiferromagnetic"}, "notes_on_the_results": {"notes": ["The plasma frequency is 1.30 eV in the ab plane and 2.12 along c, with a root mean square of 1.62. On their own k-mesh, these sums have 0.80 states per eV and atom at the Fermi level.", "The resistivity times λ is 46.0 × 10⁻¹⁶ Ω m² in the ab plane and 20.8 along c, with a harmonic mean of 32.8.", "The remaining notes are on the crystal's structure and ground state.", "In its magnetic order, a distortion shifts atoms by up to 0.01 Å, which is averaged out in the structure that is given."]}, "run_times": {"this_property": ["r²SCAN single point with band energies, 8 runs (18 atoms, 312 k-points, spin-polarised): from 85 s (bands at 48 k-points) to 4.4 min (bands at 320 k-points) on 16 vCPUs (AMD EPYC), summing to 22 min.", "BoltzTraP2, band interpolation and Boltzmann transport, 4 runs (18 atoms): from 6 s (24 bands, 48 irreducible k-points) to 11 s (26 bands, 700 irreducible k-points) on 4 vCPUs (AMD EPYC), summing to 31 s.", "Together these used 6.0 vCPU-hours."]}}